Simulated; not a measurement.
{"title": "The binding of Cu–Cl pairs in Mo", "host": {"structure": "body-centred cubic", "space_group": "Im-3m (229)", "sites_in_the_supercell": 108, "its_shortest_side_Å": 13.4}, "method": "Plane-wave PAW DFT in VASP 6.6.1, at 0 K and with no zero-point energy, in one periodic supercell of the ideal crystal. The learned potential PET-MAD proposed starts, and r²SCAN relaxed them. PBEsol and RPBE are single points on those structures, scaled to each one's own volume, and might themselves prefer others. All three share r²SCAN's corrections for a denser k-mesh and for elastic images. Relaxations were at a fixed lattice, at 420 eV on a 2×2×2 Γ-centred mesh. The pairs' began shaken, and any symmetry that they nearly ended with was then made exact. The guests' values are from final single points at 500 eV, on a 3×3×3 Γ-centred mesh, with Gaussian smearing of 0.2 eV extrapolated to none. The denser mesh is 5×5×5 Γ-centred, with r²SCAN's density held, so VASP warns of its stress and forces, which aren't used. The potential relaxed 24 placings of the pair, and r²SCAN 5 of those: the nearest few, and the potential's lowest. So a lower form, or a bound one further apart, can have been missed. Sites are compared without the correction for images, with a replaced atom going to the bulk. No run with a guest had spin.", "definitions": "A binding energy is the total energy of the two lone guests' cells, less that of the pair's cell and the perfect one, so it's positive where they attract. It's corrected for each cell's elastic energy with its periodic images, by point dipoles in an anisotropic continuum, from r²SCAN's stresses and stiffness in all three methods. Each guest is on the site that r²SCAN found lowest for it alone, of those listed as tried, and may shift in a pair. Only the lowest place of each sort is given, and another, such as a second kind of void, can lie within 0.03 eV. The host lacks only the atoms that the guests replace. No further vacancy, antisite or third guest takes part, and nothing precipitates, though any of those may lie far lower. Spins are collinear, with no spin–orbit coupling. A relaxation volume is that by which the free crystal would swell, and a moment is that in the atom's own sphere. A guest's neighbours are the host's atoms up to 0.35 Å beyond its nearest. A lone guest's offset of under 0.1 Å from its site may only be left from a shaken start.", "lab_check": "Pairs of two substitutional guests narrowly missed one of our marks against measurements. For five first-neighbour pairs of In in Cu and Ag, measured by perturbed angular correlation (tabulated by Baumvol et al., Phys. Rev. B 22, 5115), r²SCAN's mean error is 0.032 eV, or 29% of their mean binding, where the mark was 30%. But its mean error in their differences is 78% of the mean difference, where the mark was 70%. The sign is right in those five, and in five of six others of In in Ag (measured by Sternik and Królas). The sixth, In–Mn, attracts in the lab, while r²SCAN finds next to no binding. No other host, and no non-metal guest, was checked.", "known_errors": "The cell's size is probably the largest error. Going from 108 to 256 atoms moved r²SCAN's binding energy of the closest pair by 0.004 eV (2%) for Al–Al in Cu and 0.005 (10%) for Cu–Cu in Al, but by 0.08 (48%) for Ti–O in Al, whose greatest fell by 0.06 (60%). So one of under about 0.1 eV may be the cell's, even where the methods agree. Relaxing at the coarser settings can leave 0.02 eV, which is 20% of a weak binding of 0.1 eV. In five cases, denser meshes moved r²SCAN's by up to 0.024 eV (at most 14% of a case's largest), and the other two methods', with the shared correction, by up to 0.04 (at most 42%). In two, a higher cutoff with harder datasets moved them by up to 0.008 eV (5%). Those tests moved a lone guest's relaxation volume by up to 1.3 Å³ (20%). A harder search with the same potential, from another seed, found no lower pair in 6 of 6 cases. All these tests were in Al or Cu, but for one of the self-consistent mesh in Mo. Halving the smearing moves a binding energy by 0.005 eV on average (5% of a weak one), and by up to 0.025. No second code has repeated these values.", "host's_volume_per_atom_Å³": {"r²SCAN": 15.7, "PBEsol": 15.36, "RPBE": 16.04}, "lone_guests_in_r²SCAN": {"Cu": {"site": "in place of Mo", "neighbours_Å": "8 Mo at 2.75", "off_its_site_Å": 0.0, "Bader_charge": -0.39, "relaxation_volume_Å³": -3.0, "principal_elastic_dipoles_eV": [-5.0, -5.0, -5.0]}, "Cl": {"site": "in place of Mo", "other_sites_tried_eV_above_it": {"between the sites": 3.0}, "neighbours_Å": "4 Mo at 2.52, 1 Mo at 2.83", "off_its_site_Å": 0.4, "Bader_charge": -0.79, "relaxation_volume_Å³": 1.0, "principal_elastic_dipoles_eV": [1.4, 1.8, 1.8]}}, "pairs": [{"distance_Å": 2.4, "binding_energy_eV": {"r²SCAN": 0.269, "PBEsol": 0.103, "RPBE": 0.147}, "of_which_the_corrections_eV": {"for_images": -0.001, "to_the_densest_mesh": -0.046}, "r²SCAN": {"their_sites'_distance_Å": 2.73, "shared_neighbours": 0, "change_in_relaxation_volume_Å³": 1.1, "host's_largest_move_Å": 0.07, "Cu": {"neighbours_Å": "1 Mo at 2.52, 3 Mo at 2.69", "off_its_site_Å": 0.28, "Bader_charge": -0.3}, "Cl": {"neighbours_Å": "3 Mo at 2.57, 3 Mo at 2.89", "off_its_site_Å": 0.61, "Bader_charge": -0.76}}}, {"distance_Å": 2.6, "binding_energy_eV": {"r²SCAN": 0.264, "PBEsol": 0.122, "RPBE": 0.182}, "of_which_the_corrections_eV": {"for_images": -0.002, "to_the_densest_mesh": -0.058}, "r²SCAN": {"their_sites'_distance_Å": 2.73, "shared_neighbours": 1, "change_in_relaxation_volume_Å³": 1.8, "host's_largest_move_Å": 0.07, "Cu": {"neighbours_Å": "1 Mo at 2.57, 1 Mo at 2.63, 2 Mo at 2.72, 2 Mo at 2.83, 1 Mo at 2.91", "off_its_site_Å": 0.24, "Bader_charge": -0.34}, "Cl": {"neighbours_Å": "2 Mo at 2.45, 1 Mo at 2.50, 1 Mo at 2.60", "off_its_site_Å": 0.63, "Bader_charge": -0.76}}}, {"distance_Å": 2.87, "binding_energy_eV": {"r²SCAN": 0.413, "PBEsol": 0.394, "RPBE": 0.365}, "of_which_the_corrections_eV": {"for_images": -0.002, "to_the_densest_mesh": -0.025}, "r²SCAN": {"their_sites'_distance_Å": 3.15, "shared_neighbours": 4, "change_in_relaxation_volume_Å³": 0.2, "host's_largest_move_Å": 0.05, "Cu": {"neighbours_Å": "4 Mo at 2.65, 4 Mo at 2.88, 1 Mo at 2.91", "off_its_site_Å": 0.21, "Bader_charge": -0.39}, "Cl": {"neighbours_Å": "4 Mo at 2.47", "off_its_site_Å": 0.49, "Bader_charge": -0.8}}}, {"distance_Å": 2.98, "binding_energy_eV": {"r²SCAN": 0.162, "PBEsol": 0.121, "RPBE": 0.128}, "of_which_the_corrections_eV": {"for_images": -0.002, "to_the_densest_mesh": -0.047}, "r²SCAN": {"their_sites'_distance_Å": 2.73, "shared_neighbours": 0, "change_in_relaxation_volume_Å³": 0.3, "host's_largest_move_Å": 0.08, "Cu": {"neighbours_Å": "2 Mo at 2.73, 3 Mo at 2.74, 2 Mo at 2.77", "off_its_site_Å": 0.02, "Bader_charge": -0.37}, "Cl": {"neighbours_Å": "1 Mo at 2.51, 1 Mo at 2.52, 2 Mo at 2.53, 1 Mo at 2.84", "off_its_site_Å": 0.39, "Bader_charge": -0.78}}}, {"distance_Å": 4.12, "binding_energy_eV": {"r²SCAN": 0.056, "PBEsol": 0.05, "RPBE": 0.038}, "of_which_the_corrections_eV": {"for_images": -0.002, "to_the_densest_mesh": -0.023}, "r²SCAN": {"their_sites'_distance_Å": 4.46, "shared_neighbours": 3, "change_in_relaxation_volume_Å³": 0.2, "host's_largest_move_Å": 0.09, "Cu": {"neighbours_Å": "4 Mo at 2.75, 4 Mo at 2.76, 1 Mo at 3.09", "off_its_site_Å": 0.01, "Bader_charge": -0.38}, "Cl": {"neighbours_Å": "2 Mo at 2.49, 2 Mo at 2.51, 1 Mo at 2.77", "off_its_site_Å": 0.47, "Bader_charge": -0.79}}}], "greatest_binding_energy_of_these_eV": {"r²SCAN": 0.413, "PBEsol": 0.394, "RPBE": 0.365}, "the_methods'_agreement": {"the_closest_form": "attracts in r²SCAN, PBEsol and RPBE", "each_method's_lowest_form": "attracts in r²SCAN, PBEsol and RPBE", "methods_that_prefer_another_form_than_r²SCAN's_by_over_0.02_eV": "none"}, "pairing_constant": {"about": "The number of pairs over the product of the lone guests' numbers, all three counted per host atom, in a dilute solution at equilibrium. It's summed over the listed forms that bind, each by its number of orientations, and has no vibrational or magnetic entropy, so it's good only to an order of magnitude at best. It's less sure where a lone guest rattles on its site, as F does in Cu, whose 24 orientations could as well count as one. The guests may not move fast enough to reach it.", "log10_at_100_°C": {"r²SCAN": 5.6, "PBEsol": 5.3, "RPBE": 4.9}, "log10_at_400_°C": {"r²SCAN": 3.3, "PBEsol": 3.0, "RPBE": 2.8}}, "atoms_near_r²SCAN's_lowest_pair_Å": "Cu 0.00 0.00 0.00; Cl -2.87 0.00 0.00; Mo -1.82 -1.58 1.58; Mo -1.82 1.58 1.58; Mo -1.82 1.58 -1.58; Mo -1.82 -1.58 -1.58; Mo 1.39 1.60 1.60; Mo 1.39 -1.60 -1.60; Mo 1.39 -1.60 1.60; Mo 1.39 1.60 -1.60; Mo 2.91 0.00 0.00; Mo -4.94 -1.60 1.60; Mo -4.94 1.60 1.60; Mo -4.94 -1.60 -1.60; Mo -4.94 1.60 -1.60; Mo -0.21 3.11 0.00; Mo -0.21 -3.11 0.00; Mo -0.21 0.00 3.11; Mo -0.21 0.00 -3.11; Mo -3.40 3.20 0.00; Mo -3.40 -3.20 0.00; Mo -3.40 0.00 3.20; Mo -3.40 0.00 -3.20", "run_times": ["a reference's energy against its size, by r²SCAN in VASP (1 atoms): 62 s on 32 vCPUs (AMD EPYC).", "a reference's energy against its size, by PBEsol in VASP (1 atoms): 46 s on 32 vCPUs (AMD EPYC).", "a reference's energy against its size, by RPBE in VASP (1 atoms): 48 s on 32 vCPUs (AMD EPYC).", "a relaxation by r²SCAN at the quick settings, in VASP, 12 runs (108 to 109 atoms): 2,053 to 39,574 s each on 32 vCPUs (AMD EPYC, Intel Xeon).", "the strained host, for its stiffness, by r²SCAN in VASP, 6 runs (1 atoms): 311 to 1,766 s each on 32 vCPUs (AMD EPYC).", "tests of the perfect cell for a distortion and a moment, by r²SCAN in VASP (108 atoms): 12,443 s on 32 vCPUs (AMD EPYC).", "a single point by r²SCAN at the final settings, and on a denser mesh with its density held, in VASP, 10 runs (108 to 109 atoms): 3,344 to 16,599 s each on 32 vCPUs (AMD EPYC, Intel Xeon).", "a search with the learned potential PET-MAD, 6 runs: 21 to 140 s each on 8 vCPUs (AMD EPYC, Intel Xeon).", "a single point by PBEsol at the final settings, in VASP, 8 runs (108 atoms): 833 to 4,192 s each on 32 vCPUs (AMD EPYC, Intel Xeon).", "a single point by RPBE at the final settings, in VASP, 8 runs (108 atoms): 1,012 to 4,452 s each on 32 vCPUs (AMD EPYC, Intel Xeon)."]}